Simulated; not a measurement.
{"formula": "YWN3", "space_group": "Cmcm", "property": "infrared spectrum", "method": {"name": "r²SCAN, from the harmonic vibrations at Γ and the Born charges", "program": "dft", "known_error": "In our tests of r²SCAN on 200 measured infrared and Raman lines of 41 crystals, half of the frequencies were within 1.6% and nine in ten within 7%, soft ones worst, but no intensity was compared with a measurement."}, "notes": ["By symmetry, the optical modes are 5Ag + 4B1g + B2g + 5B3g, seen in Raman spectra alone; 4B1u + 4B2u + 3B3u, seen in infrared spectra alone; and Au, seen in neither.", "Only a few kinds of bond are examined in naming a mode's motion, so it may also stretch others.", "The lines are at their harmonic, transverse frequencies. Stability away from Γ wasn't calculated. Intensities are areas, averaged over directions and for a mole of the formula as it's written. A relative one has the largest as 100, and is null where symmetry forbids the line. Brackets give the direction of the field that is absorbed. Only the main shares of the kinetic energy are given.", "The values leave out spin–orbit coupling.", "The remaining notes are on the crystal's structure and ground state.", "The gap in r²SCAN is typically 20 to 30% too narrow, by our tests."], "caution": "Some of these results are doubtful; see the notes after them.", "values": {"infrared_active_lines": 11, "strongest_line_cm-1": 612, "its_intensity_km_per_mol": 3526, "total_intensity_km_per_mol": 9261, "highest_polar_longitudinal_frequency_cm-1": 981, "lines": [{"frequency_cm-1": 74, "symmetry": "B1g", "relative_intensity": null, "raman_active": true, "kinetic_energy": "W 87%"}, {"frequency_cm-1": 108, "symmetry": "B3g", "relative_intensity": null, "raman_active": true, "kinetic_energy": "W 73%, Y 18%"}, {"frequency_cm-1": 121, "symmetry": "Ag", "relative_intensity": null, "raman_active": true, "kinetic_energy": "W 67%, Y 25%"}, {"frequency_cm-1": 141, "symmetry": "B3u (∥ a)", "relative_intensity": 1, "raman_active": false, "kinetic_energy": "Y 65%, W 32%"}, {"frequency_cm-1": 146, "symmetry": "B1u (∥ c)", "relative_intensity": 4, "raman_active": false, "kinetic_energy": "Y 56%, W 27%, N 17%"}, {"frequency_cm-1": 147, "symmetry": "B1g", "relative_intensity": null, "raman_active": true, "kinetic_energy": "Y 94%"}, {"frequency_cm-1": 184, "symmetry": "Ag", "relative_intensity": null, "raman_active": true, "kinetic_energy": "Y 74%, W 21%"}, {"frequency_cm-1": 186, "symmetry": "B3g", "relative_intensity": null, "raman_active": true, "kinetic_energy": "Y 80%, W 15%"}, {"frequency_cm-1": 217, "symmetry": "B2u (∥ b)", "relative_intensity": 9, "raman_active": false, "kinetic_energy": "Y 72%, W 22%"}, {"frequency_cm-1": 264, "symmetry": "B1u (∥ c)", "relative_intensity": 6, "raman_active": false, "kinetic_energy": "N 84%"}, {"frequency_cm-1": 280, "symmetry": "B3g", "relative_intensity": null, "raman_active": true, "kinetic_energy": "N 97%"}, {"frequency_cm-1": 296, "symmetry": "B1u (∥ c)", "relative_intensity": 3, "raman_active": false, "kinetic_energy": "N 95%"}, {"frequency_cm-1": 387, "symmetry": "Au", "relative_intensity": null, "raman_active": false, "kinetic_energy": "N 100%"}, {"frequency_cm-1": 409, "symmetry": "B3u (∥ a)", "relative_intensity": 15, "raman_active": false, "kinetic_energy": "N 90%"}, {"frequency_cm-1": 423, "symmetry": "B1g", "relative_intensity": null, "raman_active": true, "kinetic_energy": "N 97%"}, {"frequency_cm-1": 431, "symmetry": "B2g", "relative_intensity": null, "raman_active": true, "kinetic_energy": "N 100%"}, {"frequency_cm-1": 437, "symmetry": "B3g", "relative_intensity": null, "raman_active": true, "kinetic_energy": "N 97%"}, {"frequency_cm-1": 452, "symmetry": "B2u (∥ b)", "relative_intensity": 17, "raman_active": false, "kinetic_energy": "N 88%"}, {"frequency_cm-1": 469, "symmetry": "Ag", "relative_intensity": null, "raman_active": true, "kinetic_energy": "N 98%"}, {"frequency_cm-1": 590, "symmetry": "B1g", "relative_intensity": null, "raman_active": true, "kinetic_energy": "N 91%", "motion": "stretches W–N"}, {"frequency_cm-1": 611, "symmetry": "Ag", "relative_intensity": null, "raman_active": true, "kinetic_energy": "N 93%"}, {"frequency_cm-1": 612, "symmetry": "B3u (∥ a)", "relative_intensity": 100, "raman_active": false, "kinetic_energy": "N 93%", "motion": "stretches W–N"}, {"frequency_cm-1": 640, "symmetry": "B2u (∥ b)", "relative_intensity": 7, "raman_active": false, "kinetic_energy": "N 95%"}, {"frequency_cm-1": 717, "symmetry": "B1u (∥ c)", "relative_intensity": 89, "raman_active": false, "kinetic_energy": "N 90%", "motion": "stretches W–N"}, {"frequency_cm-1": 803, "symmetry": "B3g", "relative_intensity": null, "raman_active": true, "kinetic_energy": "N 91%", "motion": "stretches W–N"}, {"frequency_cm-1": 951, "symmetry": "B2u (∥ b)", "relative_intensity": 11, "raman_active": false, "kinetic_energy": "N 97%", "motion": "stretches W–N"}, {"frequency_cm-1": 967, "symmetry": "Ag", "relative_intensity": null, "raman_active": true, "kinetic_energy": "N 97%", "motion": "stretches W–N"}]}, "structure": {"cell": {"a": 3.434, "b": 13.166, "c": 6.029}, "sites": [["Y", "4c", 0, 0.1846, 0.25], ["W", "4c", 0, 0.429, 0.25], ["N", "4c", 0, 0.9965, 0.25], ["N", "8f", 0, 0.3404, 0.0186]], "relaxed_in": "r²SCAN", "starting_structure": "a calculated one from the Materials Project"}, "ground_state": {"method": "r²SCAN", "program": "dft", "energy_above_hull_meV_per_atom": 28, "magnetic_order": "none"}, "notes_on_the_results": {"notes": ["The second strongest line, at 717 cm⁻¹, is 89% as strong as the strongest, so a small error could make them change places.", "The Born charges, as means over directions and each element's atoms, are 4.27 for Y, 5.04 for W and −3.10 for N. A line's dipole needn't follow from the mean Born charges, since their principal values run from 2.96 to 7.04 for W and from −6.76 to −1.21 for N.", "The remaining notes are on the crystal's structure and ground state.", "The crystal lies 28 meV per atom above another structure of this formula, one from our own calculations in space group Pnma."]}, "run_times": {"this_property": ["r²SCAN DFPT Γ-point phonons, permittivity and Born charges with their ground state (10 atoms, 144 k-points, further k-points of its own for the field's response): 23 s on 16 vCPUs (AMD EPYC)."]}}